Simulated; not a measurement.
{"formula": "CuMg2GaSe4", "space_group": "I-42m", "property": "quasiparticle band gap", "method": {"name": "G₀W₀ from r²SCAN with the DFT code's correction for the incomplete basis, without phonons or spin–orbit coupling, but for the values that name the coupling", "program": "The DFT code, with the basis correction from", "known_error": "In our tests on 40 compounds of Cu, G₀W₀ from r²SCAN with the basis correction and the self-energy's diagonal alone missed 26 measured band gaps by 0.3 eV on average (by 14% in the median) and by 0.8 at worst, and was too wide in 6 and too narrow in 20. It lay from 0.19 eV below to 0.78 eV above the 14 measured optical gaps, which excitons can lower, and differed from them by 7% in the median. Spin–orbit coupling was included in those tests."}, "notes": ["For the gap with spin–orbit coupling, each band edge is moved as the coupling moves it in r²SCAN.", "Excitons absorb light below this gap: by some tens of meV in a covalent semiconductor, by up to several tenths of an eV in an oxide, and by 1 to 4 eV where molecular ions or separate groups, such as NO₂⁻ or VO₄³⁻, hold them."], "values": {"band_gap_eV": 2.41, "gap_type": "direct", "valence_top_at": "Γ", "conduction_bottom_at": "Γ", "least_direct_gap_eV": 2.41, "numerical_error_eV": 0.25, "quasiparticle_weight_at_valence_top": 0.7, "quasiparticle_weight_at_conduction_bottom": 0.79, "gap_between_the_same_states_in_r²SCAN_eV": 1.43, "gap_between_the_same_states_with_bare_exchange_eV": 10.2, "band_gap_with_spin_orbit_eV": 2.39, "least_direct_gap_with_spin_orbit_eV": 2.39}, "structure": {"cell": {"a": 5.779, "c": 11.509}, "sites": [["Cu", "2a", 0, 0, 0], ["Mg", "4d", 0, 0.5, 0.25], ["Ga", "2b", 0, 0, 0.5], ["Se", "8i", 0.2481, 0.2481, 0.3837]], "relaxed_in": "r²SCAN", "starting_structure": "a calculated one, made by putting other elements into a structure from the Materials Project or the Crystallography Open Database and relaxing it with the learned potential PET-OMat"}, "ground_state": {"method": "r²SCAN", "program": "dft", "energy_above_hull_meV_per_atom": 30, "band_gap_eV": 1.43, "magnetic_order": "none"}, "notes_on_the_results": {"notes": ["On 64 k-points, with the screening and the empty bands cut off at 100 eV, G₀W₀'s gap is an unconverged 2.04 eV between the final edge states. Extrapolating the mesh, from 32 and 64 points, changes that by +0.01 eV. The DFT code's own correction for the incomplete basis, taken from two further runs on that finer mesh, one without it and one with it and with the program's own choice of bands and screening cutoff, changes it by +0.36 eV. The numerical error is about ±0.25 eV, mostly from the basis. The basis's share of that error isn't measured for this crystal, but is taken as 40% of the correction, and at least 0.25 eV.", "The compact d levels of Cu converge very slowly with the basis in GW, so where they form a band edge, the gap rests on the DFT code's correction for that basis, and may be off by a few tenths of an eV.", "As is usual, this G₀W₀ takes only the self-energy's diagonal, and linearises the quasiparticle equation. The weights Z are from the runs without the basis correction.", "The DFT code gives the quasiparticle levels and their correction for the basis, and our own scripts extrapolate them in k-points and interpolate them onto a denser mesh of k-points."]}, "run_times": {"this_property": ["G₀W₀@r²SCAN quasiparticle energies with their ground state (8 atoms, 32 k-points, 494 bands, 100 eV screening cutoff): 19 s on 4 vCPUs (AMD EPYC).", "G₀W₀@r²SCAN quasiparticle energies with their ground state (8 atoms, 4×4×4 k-mesh, 494 bands, 100 eV screening cutoff): 22 s on 16 vCPUs (AMD EPYC).", "r²SCAN single point with band energies, 2 runs (8 atoms, 75 k-points): 9 s (bands at 10 k-points) and 10 s (bands at 1 k-point) on 4 vCPUs (AMD EPYC).", "G₀W₀@r²SCAN quasiparticle energies without the basis correction, with their ground state (8 atoms, 4×4×4 k-mesh, 494 bands, 100 eV screening cutoff): 50 s on 4 vCPUs (Intel Xeon).", "G₀W₀@r²SCAN quasiparticle energies with the basis correction, with their ground state (8 atoms, 4×4×4 k-mesh, 316 bands, 100 eV screening cutoff): 52 s on 4 vCPUs (Intel Xeon).", "r²SCAN+SOC single point with band energies (8 atoms, 75 k-points, with a search for the band edges over many further k-points): 12 s on 16 vCPUs (AMD EPYC).", "Together these used 18 vCPU-minutes."]}}